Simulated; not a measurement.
{"title": "HF replacing OH on (*N)₂(*NH)Si(OH), with NH₃ as the proton's relay, on β-Si₃N₄(0001) with 6.0 OH and 6.0 NH per nm²", "sort": "exchange of an end group", "process": "chemical etching, by neutral molecules or atoms in a vacuum, with no ions, light or solvent", "equation": "(*N)₂(*NH)Si(OH) + HF(g) + NH₃(g) → (*N)₂(*NH)SiF + H₂O(g) + NH₃(g)", "notation": "A star marks an atom that is bound to the rest of the solid, a dot a dangling bond, and (g) one molecule or atom in the gas.", "surface": "β-Si₃N₄(0001) with 6.0 OH and 6.0 NH per nm².", "molecules": ["HF, hydrogen fluoride", "NH₃, ammonia"], "series": [{"series": "A molecule breaks one of a surface atom's bonds (the etchant: HF; the surface: β-Si₃N₄(0001) with 6.0 OH and 6.0 NH per nm²; the site: 1; the bond: to OH; the atom's end groups: (OH); the atom's bonds to the solid: 3)", "what_changes": "the proton's relay", "here": "NH₃"}, {"series": "A molecule breaks one of a surface atom's bonds (the etchant: HF; the proton's relay: NH₃; the atom's end groups: (OH); the atom's bonds to the solid: 3; the kind of bond: an end group's)", "what_changes": "the surface and its site", "here": "β-Si₃N₄(0001) with 6.0 OH and 6.0 NH per nm²; site 1; (*N)₂(*NH)Si(OH); bond to OH"}], "method": {"slab": "The slab was cut from the bulk crystal, with five atomic planes. Its lowest layers are held at the bulk's places, and their cut bonds are capped with H. Its top was annealed with the learned potential PET-MAD-S 1.6, and r²SCAN+rVV10 then chose among several forms. For this record DFT relaxed all but the 60 held atoms of the slab's 150 (Si₄₅N₆₀H₃₆O₉), in a periodic cell of 13.16 by 13.16 Å at 120° (1.50 nm²) that is 27.5 Å high. The cell's sides and the held atoms' places were set beforehand, with our DFT code, another plane-wave PAW code.", "dft": "Plane-wave PAW DFT in VASP 6.6.1, with a cutoff of 500 eV, the Γ point alone, Gaussian smearing of 0.01 eV and a dipole correction. Each gas is one molecule in a box, at the same cutoff. The PAW datasets are VASP's F_GW_new, H_GW, N_GW_new, O_GW_new and Si, whose projectors are applied in real space on slabs. Structures were converged on r²SCAN+rVV10's own forces, to 0.03 eV/Å unless a doubt says otherwise, by our optimiser, in which a learned potential only chooses the next point. Each energy is then a single point from a fresh start, with its total moment held at a whole number. Where a closed shell on a slab had orbitals that polarise easily, or a narrow gap, a start with opposed moments was tried too, and a triplet if that won, if the gap was narrow or, in r²SCAN+rVV10, if one atom had filled and empty levels close together. A molecule with a small gap was tried at other total moments. Other methods began from r²SCAN+rVV10's moments, and on a slab kept an open shell's total. The lowest state is given, and that search can miss a lower one. The values in HSE06-D3(BJ), rev-vdW-DF2 and RPBE are such single points on r²SCAN+rVV10's structures, and not those methods' own minima or saddles. RPBE has no dispersion term, so can put a state that dispersion binds, as it does a large adsorbed molecule, far too high. Short launches in RPBE start each run, seed its spins, and print the charges of r²SCAN+rVV10's orbitals, which they then hold still. Their energies and forces, of which VASP can warn, aren't used. HSE06's exact exchange is on VASP's coarser grid (PRECFOCK = Fast), which by an estimate puts about 1% of such cases off by 0.02 to 0.05 eV, or over 10% of a small value.", "search": "Paths were searched with the potential PET-MAD (PET-MAD-S 1.6, learned from r²SCAN without spin), with D3(BJ) added. From 1 choice of reacting atoms it relaxed 179 poses with the bonds half made, tried to climb from 27 of them to saddles, and drove the bonds from 16 other starts, and found 22 paths, repeats included. 7 of the lowest paths were then tried in DFT. The record gives one that runs downhill from the gas if there is one, and otherwise the lowest, preferring those without side reactions. Each saddle has a negative curvature in DFT, and was followed down on both sides. A lower path, or another reaction altogether, may exist. Any barrier between the gas and the path's start wasn't searched for in DFT. Beside those counts, a second search from 40 new starts, with another learned potential, offered DFT one further path. The lowest product was also sought by a second search, from new starts. Adsorbed forms were then sought again, by 236 relaxations on PET-MAD, this time also keeping those in which a proton passes to a base. DFT relaxed 4 of the new forms.", "clusters": "A value “on a cluster” is the slab's in HSE06-D3(BJ), plus the named method's less HSE06-D3(BJ)'s on H11FN4OSi, which is cut from each structure around the reacting atoms, with H on its 5 cut bonds. A gas is its own cluster. Those runs are PySCF's, all-electron and scalar-relativistic (X2C), with density fitting and no counterpoise correction. The functionals are in x2c-TZVPPall with added diffuse functions, and the VV10 and rVV10 terms are evaluated on densities that were converged without them. CCSD(T) is on restricted Hartree–Fock orbitals in x2c-TZVPPall, with a frozen core, and without the empty natural orbitals that MP2 and HSE06 hardly fill. MP2 adds those orbitals and the step to x2c-QZVPPall with diffuse functions, without extrapolating. Whatever the cluster leaves out, such as most of a molecule's binding by dispersion, stays the hybrid's. As a test of the cut, the change from r²SCAN+rVV10 to HSE06-D3(BJ) in the reaction energy differs by 0.03 eV between cluster and slab, or 9% of that value. In six steps of deposition, ωB97M-V's values on a cluster lay a mean 0.07 eV (6%) from its values on the whole slab in our DFT code, mostly binding more, and 0.19 eV (25%) for one adsorption.", "zero_point_terms": "They are harmonic, from the vibrations of 13 atoms at and around the reacting bonds, with all the others held. DFT's are from central differences of 0.03 Å, which soften the turning of an X–H, so that a free H₂'s or HF's reads up to about 200i cm⁻¹. "}, "known_errors": ["Where 17 saddles from the same search were set against experiments, mostly for small molecules on silicon and metals, r²SCAN+rVV10's energy from the gas was off by 0.38 eV on average (70% of their mean size), and too low in 16. Against seven measured activation energies of eliminations from silanes, halodisilanes and germanes in the gas, r²SCAN+rVV10 with zero-point terms was off by 0.18 eV on average (8%), and missed our mark on the changes between like reactions (0.28 eV off, or about 100% of their mean size). On those molecules ωB97M-V (7%) and CCSD(T) (5%) met our marks. The highest step of one atom's removal didn't predict the measured activation energies of eight whole etches of Si and SiO₂, and missed our mark. Three of those, all by halogens or their atoms, had a stage for which no path to a stable product was found, and the other five were off by 0.8 eV on average (about 80%). These checks, and any counts of repeated searches, are from calculations in our DFT code, another code. The quickest 26 of 28 steps that were searched afresh in both codes had the same sort of outcome, though in one a search found only a part of the path. Their r²SCAN+rVV10 barriers and other energies differed by a mean 0.018 eV (under 2%), and by at most 0.05 eV but for two reaction energies (0.13 and 0.28 eV), whose searches probably found different products. The other 2 weren't compared.", "In a random 44 steps with a whole barrier, a harder search from another seed moved that by a mean 0.04 eV (3%), and lowered no highest saddle by over 0.05 eV, but in two it found only a barrier 0.3 or 0.5 eV (5 or 48%) higher. Of eight with a partial or stray path, it lowered one by 1.05 eV (75% of those barriers' mean). Of 11 with no barrier, it gave a saddle in one. ", "Energies are electronic ones, extrapolated to no smearing, with no zero-point, thermal or entropy terms and no spin–orbit coupling. They hold for this slab and coverage, and the slab's size wasn't varied for this case.", "A lower adsorbed form may still lie nearby. "], "doubts": ["Some of these results are doubtful; see the notes after them."], "reacting_bonds": {"mechanism_searched": "The reacting Si atom gains F, and the O atom from which it parts gains H. The proton goes by way of NH₃, which takes it and gives up one of its own.", "site_and_mechanism": "by a relay", "bonds_to_form": ["Si85–F151", "N153–H152", "O133–H154"], "bonds_to_break": ["F151–H152", "N153–H154", "Si85–O133"]}, "outcome": "Two saddles were found on the path.", "values": [{"quantity": "barrier, for a later part of the step", "definition": "The energy of saddle 2 less that of the adsorbed complex. It's the path's largest rise from a minimum to a later saddle. The path itself starts 0.06 eV above the latter, and no barrier between those two was calculated.", "eV": {"r²SCAN+rVV10": 1.49, "CCSD(T) on a cluster": 1.48, "HSE06-D3(BJ)": 1.53, "rev-vdW-DF2": 1.43, "RPBE": 1.56, "ωB97M-V on a cluster": 1.46}, "agreement": "The slab's 3 methods with dispersion span 0.10 eV, or 7% of r²SCAN+rVV10's value.", "zero_point_term_to_add_eV": {"r²SCAN+rVV10": -0.01}}, {"quantity": "saddle's energy from the gas, for a later part of the step", "definition": "The energy of saddle 2 less that of the reactants apart. It's negative where the saddle lies below the gas's level.", "eV": {"r²SCAN+rVV10": -0.09, "CCSD(T) on a cluster": 0.25, "HSE06-D3(BJ)": 0.11, "rev-vdW-DF2": -0.07, "RPBE": 0.74, "ωB97M-V on a cluster": 0.11}, "agreement": "The slab's 3 methods with dispersion disagree on the sign, and span 0.20 eV. RPBE, without dispersion, has the opposite sign to r²SCAN+rVV10. CCSD(T) on a cluster has the opposite sign to r²SCAN+rVV10. ωB97M-V on a cluster has the opposite sign to r²SCAN+rVV10.", "zero_point_term_to_add_eV": {"r²SCAN+rVV10": 0.17}}, {"quantity": "reverse barrier, for a part of the step", "definition": "The energy of saddle 2 less that of the path's end. It's the largest such rise on the way back from the path's end.", "eV": {"r²SCAN+rVV10": 1.36, "CCSD(T) on a cluster": 1.51, "HSE06-D3(BJ)": 1.44, "rev-vdW-DF2": 1.26, "RPBE": 1.6, "ωB97M-V on a cluster": 1.4}, "agreement": "The slab's 3 methods with dispersion span 0.18 eV, or 13% of r²SCAN+rVV10's value.", "zero_point_term_to_add_eV": {"r²SCAN+rVV10": 0.01}}, {"quantity": "adsorption energy", "definition": "The energy of the adsorbed complex less that of the reactants apart. It's negative where the gas binds, and includes a proton's move to a base. Only places near the reacting sites were searched.", "eV": {"r²SCAN+rVV10": -1.58, "CCSD(T) on a cluster": -1.24, "HSE06-D3(BJ)": -1.42, "rev-vdW-DF2": -1.5, "RPBE": -0.82, "ωB97M-V on a cluster": -1.35}, "agreement": "The slab's 3 methods with dispersion agree on the sign, and span 0.16 eV, or 10% of r²SCAN+rVV10's value. RPBE, without dispersion, has the same sign as r²SCAN+rVV10.", "zero_point_term_to_add_eV": {"r²SCAN+rVV10": 0.18}}, {"quantity": "reaction energy", "definition": "The energy of the products apart less that of the reactants apart. It's negative where the step releases energy. The surface after was relaxed from this path's end, and may not be in its lowest form.", "eV": {"r²SCAN+rVV10": -0.33, "CCSD(T) on a cluster": -0.28, "HSE06-D3(BJ)": -0.26, "rev-vdW-DF2": -0.28, "RPBE": -0.42, "ωB97M-V on a cluster": -0.28}, "agreement": "The slab's 3 methods with dispersion agree on the sign, and span 0.07 eV, or 21% of r²SCAN+rVV10's value. RPBE, without dispersion, has the same sign as r²SCAN+rVV10.", "zero_point_term_to_add_eV": {"r²SCAN+rVV10": 0.0}}, {"quantity": "reaction energy before anything leaves", "definition": "The energy of the path's end less that of the reactants apart.", "eV": {"r²SCAN+rVV10": -1.45, "CCSD(T) on a cluster": -1.26, "HSE06-D3(BJ)": -1.33, "rev-vdW-DF2": -1.34, "RPBE": -0.86, "ωB97M-V on a cluster": -1.3}, "agreement": "The slab's 3 methods with dispersion agree on the sign, and span 0.12 eV, or 8% of r²SCAN+rVV10's value. RPBE, without dispersion, has the same sign as r²SCAN+rVV10.", "zero_point_term_to_add_eV": {"r²SCAN+rVV10": 0.16}}, {"quantity": "desorption energy of what leaves", "definition": "The energy of the products apart less that of the path's end. It includes the surface's relaxation afterwards, and no barrier to it was searched for.", "eV": {"r²SCAN+rVV10": 1.13, "CCSD(T) on a cluster": 0.99, "HSE06-D3(BJ)": 1.06, "rev-vdW-DF2": 1.06, "RPBE": 0.44, "ωB97M-V on a cluster": 1.01}, "agreement": "The slab's 3 methods with dispersion agree on the sign, and span 0.07 eV, or 6% of r²SCAN+rVV10's value. RPBE, without dispersion, has the same sign as r²SCAN+rVV10.", "zero_point_term_to_add_eV": {"r²SCAN+rVV10": -0.16}}], "rate_constants": {"about": "log₁₀ of rates in s⁻¹ over one saddle at one site, by harmonic transition-state theory. Each takes its method's energies, and r²SCAN+rVV10's quantum vibrations of the atoms that the zero-point terms cover, with those under 50 cm⁻¹ raised to that. The spread is that of the methods with dispersion. It isn't the whole error, since tunnelling, other paths, anharmonic motion and the other atoms' entropy are left out. None is given where a barrier is too low for the theory, or from a molecule that the method binds by under 3kT. They haven't been checked against measurements, and aren't rates of growth or etching.", "tables": [{"of": "From the adsorbed complex over saddle 2. That saddle is only a later part's, and an earlier one may lie higher.", "rates": [{"celsius": 25, "log10_per_second": {"r²SCAN+rVV10": -12.5, "CCSD(T) on a cluster": -12.4, "HSE06-D3(BJ)": -13.3, "rev-vdW-DF2": -11.5, "RPBE": -13.7, "ωB97M-V on a cluster": -12.0}, "spread_in_decades": 1.8}, {"celsius": 250, "log10_per_second": {"r²SCAN+rVV10": -1.7, "CCSD(T) on a cluster": -1.6, "HSE06-D3(BJ)": -2.1, "rev-vdW-DF2": -1.1, "RPBE": -2.4, "ωB97M-V on a cluster": -1.4}, "spread_in_decades": 1.0}, {"celsius": 600, "log10_per_second": {"r²SCAN+rVV10": 4.2, "CCSD(T) on a cluster": 4.2, "HSE06-D3(BJ)": 3.9, "rev-vdW-DF2": 4.5, "RPBE": 3.7, "ωB97M-V on a cluster": 4.3}, "spread_in_decades": 0.6}]}, {"of": "Backwards from the path's end over saddle 2. The molecule can desorb instead, so this doesn't rank gases by how readily they react. That saddle is only a later part's, and an earlier one may lie higher.", "rates": [{"celsius": 25, "log10_per_second": {"r²SCAN+rVV10": -11.7, "CCSD(T) on a cluster": -14.2, "HSE06-D3(BJ)": -12.9, "rev-vdW-DF2": -10.0, "RPBE": -15.6, "ωB97M-V on a cluster": -12.3}, "spread_in_decades": 4.2}, {"celsius": 250, "log10_per_second": {"r²SCAN+rVV10": -2.0, "CCSD(T) on a cluster": -3.4, "HSE06-D3(BJ)": -2.7, "rev-vdW-DF2": -1.0, "RPBE": -4.2, "ωB97M-V on a cluster": -2.3}, "spread_in_decades": 2.4}, {"celsius": 600, "log10_per_second": {"r²SCAN+rVV10": 3.2, "CCSD(T) on a cluster": 2.3, "HSE06-D3(BJ)": 2.8, "rev-vdW-DF2": 3.7, "RPBE": 1.8, "ωB97M-V on a cluster": 2.9}, "spread_in_decades": 1.4}]}]}, "notes": ["In the adsorbed complex a proton is already shared or has passed to a base, and no other bond has changed. That is the lowest state found before the highest saddle.", "A separate search over sites and conformers found no product of this equation alone that lies more than 0.05 eV below this path's."], "states": {"about": "All of these are r²SCAN+rVV10's, unless a key names another method. An atom's number is its place in the cell, and a bonded neighbour is any atom within about 1.3 times the sum of the covalent radii, which at a saddle can be a mere contact. Energies count from the surface before the step, with any arriving gas far away. An imaginary wavenumber is from DFT's curvature along a direction that the optimiser's model gave, so its size is roughly a lower limit. Stiff vibrations are the harmonic ones above 1300 cm⁻¹, of the atoms around the reacting bonds alone. A slab's gap and edges are those of the whole thin slab at its k-points, surface states and underside included, so they aren't the material's own. Where a molecule has no bound empty level, its LUMO is a state of its box. The dipole is the whole cell's, and is positive where its positive end is on top. Bader's charges are from VASP's smooth valence density, in basins that critic2 found, and in tests lay up to 0.23 e from those of our DFT code (about 6% of Si's, and 10% of H's). ", "in_order": [{"state": "the surface before the step", "is": "a minimum", "lengths_Å": {"Si85–O133": 1.63}, "stiff_vibrations_per_cm": [3406, 3608], "bonded_neighbours_Å": {"Si85": "O133 1.63, N99 1.72, N94 1.72, N79 1.74", "O133": "H136 0.97, Si85 1.63"}, "bader_charges_e": {"Si85": 3.13, "O133": -1.48}, "gap_eV": {"r²SCAN+rVV10": 4.62, "HSE06-D3(BJ)": 5.01}, "band_edges_from_the_vacuum_eV": {"r²SCAN+rVV10": {"highest_filled": -6.62, "lowest_empty": -2.0}, "HSE06-D3(BJ)": {"highest_filled": -7.26, "lowest_empty": -2.25}}, "dipole_e_Å": -1.23}, {"state": "the first arriving gas", "is": "a molecule of HF", "lengths_Å": {"F151–H152": 0.92}, "stiff_vibrations_per_cm": [4055], "bonded_neighbours_Å": {"F151": "H152 0.92", "H152": "F151 0.92"}, "bader_charges_e": {"F151": -0.77, "H152": 0.77}, "homo_lumo_gap_eV": {"r²SCAN+rVV10": 9.72, "HSE06-D3(BJ)": 10.73}}, {"state": "the second arriving gas", "is": "a molecule of NH₃", "lengths_Å": {"N153–H154": 1.01}, "stiff_vibrations_per_cm": [1663, 1665, 3449, 3570, 3574], "bonded_neighbours_Å": {"H154": "N153 1.01"}, "bader_charges_e": {"N153": -1.23, "H154": 0.41}, "homo_lumo_gap_eV": {"r²SCAN+rVV10": 6.21, "HSE06-D3(BJ)": 6.75}}, {"state": "the adsorbed complex", "is": "a minimum off the path, the lowest that was found before the step's heavy atoms react, which may lie at another site", "energy_eV": -1.58, "lengths_Å": {"N153–H152": 1.02, "F151–H152": 3.02, "N153–H154": 1.15, "F151–H143": 1.57, "F151–H136": 1.68}, "bonded_neighbours_Å": {"H136": "O133 0.99", "H143": "O140 0.99", "F151": "none", "H152": "N153 1.02", "H154": "N153 1.15"}, "bader_charges_e": {"H136": 0.71, "H143": 0.73, "F151": -0.79, "H152": 0.49, "N153": -1.33, "H154": 0.62, "sum over the atoms from the gas": 0.04}, "gap_eV": {"r²SCAN+rVV10": 4.63, "HSE06-D3(BJ)": 5.03}, "dipole_e_Å": -0.44}, {"state": "the path's start", "is": "a minimum", "energy_eV": -1.52, "lengths_Å": {"Si85–F151": 3.32, "N153–H152": 1.03, "O133–H154": 1.62, "F151–H152": 4.34, "N153–H154": 1.08, "Si85–O133": 1.64}}, {"state": "saddle 1", "is": "a saddle", "energy_eV": -0.44, "lengths_Å": {"Si85–F151": 2.11, "N153–H152": 1.04, "O133–H154": 1.73, "F151–H152": 4.5, "N153–H154": 1.05, "Si85–O133": 1.7}, "angles_deg": {"H152–F151–Si85": 48, "O133–Si85–F151": 75, "F151–H152–N153": 84, "H154–N153–H152": 107, "N153–H154–O133": 165, "Si85–O133–H154": 107}, "imaginary_wavenumber_per_cm": 221, "bonded_neighbours_Å": {"Si85": "O133 1.70, N99 1.71, N79 1.75, N94 1.82, F151 2.11", "O133": "H136 0.98, Si85 1.70", "F151": "Si85 2.11", "H152": "N153 1.04", "H154": "N153 1.05"}, "bader_charges_e": {"Si85": 3.13, "O133": -1.48, "F151": -0.85, "H152": 0.56, "N153": -1.35, "H154": 0.58}, "gap_eV": {"r²SCAN+rVV10": 4.43, "HSE06-D3(BJ)": 4.84}, "dipole_e_Å": -0.06}, {"state": "intermediate 1", "is": "a minimum", "energy_eV": -0.52, "lengths_Å": {"Si85–F151": 1.78, "N153–H152": 1.04, "O133–H154": 1.7, "F151–H152": 4.48, "N153–H154": 1.06, "Si85–O133": 1.74}}, {"state": "saddle 2", "is": "a saddle", "energy_eV": -0.09, "lengths_Å": {"Si85–F151": 1.68, "N153–H152": 1.02, "O133–H154": 1.07, "F151–H152": 3.8, "N153–H154": 1.52, "Si85–O133": 2.2}, "angles_deg": {"H152–F151–Si85": 67, "O133–Si85–F151": 71, "F151–H152–N153": 87, "H154–N153–H152": 110, "N153–H154–O133": 173, "Si85–O133–H154": 103}, "bonded_neighbours_Å": {"Si85": "F151 1.68, N99 1.72, N79 1.76, N94 1.78, O133 2.20", "O133": "H136 0.97, H154 1.07, Si85 2.20", "F151": "Si85 1.68", "H152": "N153 1.02", "H154": "O133 1.07"}, "bader_charges_e": {"Si85": 3.12, "O133": -1.34, "F151": -0.87, "H152": 0.48, "N153": -1.32, "H154": 0.64}, "gap_eV": {"r²SCAN+rVV10": 4.61, "HSE06-D3(BJ)": 5.0}, "dipole_e_Å": -0.42}, {"state": "the path's end", "is": "a minimum", "energy_eV": -1.45, "lengths_Å": {"Si85–F151": 1.6, "N153–H152": 1.02, "O133–H154": 1.01, "F151–H152": 2.84, "N153–H154": 1.7, "Si85–O133": 4.2}, "bonded_neighbours_Å": {"Si85": "F151 1.60, N99 1.71, N94 1.71, N79 1.72", "O133": "H136 0.96, H154 1.01", "F151": "Si85 1.60", "H152": "N153 1.02", "H154": "O133 1.01"}, "bader_charges_e": {"Si85": 3.14, "O133": -1.32, "F151": -0.86, "H152": 0.46, "N153": -1.3, "H154": 0.67}, "gap_eV": {"r²SCAN+rVV10": 4.63, "HSE06-D3(BJ)": 5.0}, "dipole_e_Å": -0.63}, {"state": "the surface after the step", "is": "a minimum", "lengths_Å": {"Si85–F151": 1.6}, "stiff_vibrations_per_cm": [3398], "bonded_neighbours_Å": {"Si85": "F151 1.60, N99 1.71, N94 1.71, N79 1.72", "F151": "Si85 1.60"}, "bader_charges_e": {"Si85": 3.14, "F151": -0.86}, "gap_eV": {"r²SCAN+rVV10": 4.59, "HSE06-D3(BJ)": 4.99}, "band_edges_from_the_vacuum_eV": {"r²SCAN+rVV10": {"highest_filled": -6.57, "lowest_empty": -1.98}, "HSE06-D3(BJ)": {"highest_filled": -7.23, "lowest_empty": -2.24}}, "dipole_e_Å": -1.18}, {"state": "the first leaving gas", "is": "a molecule of H₂O", "lengths_Å": {"O133–H154": 0.96}, "stiff_vibrations_per_cm": [1636, 3782, 3885], "bonded_neighbours_Å": {"O133": "H136 0.96, H154 0.96", "H154": "O133 0.96"}, "bader_charges_e": {"O133": -1.24, "H154": 0.62}, "homo_lumo_gap_eV": {"r²SCAN+rVV10": 7.2, "HSE06-D3(BJ)": 7.96}}, {"state": "the second leaving gas", "is": "a molecule of NH₃", "lengths_Å": {"N153–H152": 1.01}, "stiff_vibrations_per_cm": [1663, 1665, 3448, 3569, 3572], "bonded_neighbours_Å": {"H152": "N153 1.01"}, "bader_charges_e": {"H152": 0.4, "N153": -1.22}, "homo_lumo_gap_eV": {"r²SCAN+rVV10": 6.21, "HSE06-D3(BJ)": 6.75}}]}, "structures": {"about": "Positions in Å of the reacting groups and the atoms that hold them, with the vacuum along +z. The minima and saddles are r²SCAN+rVV10's. The slab is periodic in its plane, so two bonded atoms may be printed a cell apart."}, "notes_on_the_results": {"doubts": ["The crystal's own narrow channels run straight through the slab, to its held back. Its lowest empty level lies at its back.", "At the path's start F151–H152 parted already. No saddle was located for that, and one may lie higher.", "Another proposed path, which might be lower, came to nothing in DFT. It reacted in another way first."]}, "run_times": ["search for the step's paths with the learned potential PET-MAD and D3(BJ) (156 atoms): 14,126 s on 16 vCPUs (AMD EPYC).", "starts for a second search with the learned potential PET-MAD and D3(BJ) (156 atoms): 584 s on 8 vCPUs (AMD EPYC).", "searches for saddles and their ends with a learned potential, and not DFT (156 atoms): 189 s on one shared H100.", "single points on a second search's paths with the learned potential PET-MAD and D3(BJ) (156 atoms): 164 s on 4 vCPUs (AMD EPYC).", "search for the lowest product with the learned potential PET-MAD and D3(BJ), 2 runs (152 to 156 atoms): 331 to 362 s each on 16 vCPUs (AMD EPYC, Intel Xeon).", "first guesses at the step's saddles with the learned potential PET-MAD and D3(BJ) (152 atoms): 409 s on 16 vCPUs (AMD EPYC).", "relaxations with a learned potential, and not DFT (149 atoms): 21 s on one shared H100.", "checks of the proposed structures with the learned potential PET-MAD and D3(BJ) (152 atoms): 71 s on 8 vCPUs (AMD EPYC).", "search for adsorbed complexes with the learned potential PET-MAD and D3(BJ), 2 runs (156 atoms): 1,144 to 1,167 s each on 16 vCPUs (AMD EPYC, Intel Xeon).", "single points of a molecule or a capped cluster in HSE06-D3(BJ), ωB97M-V, r²SCAN+rVV10, in a triple-zeta basis, in PySCF, 10 runs (2 to 18 atoms): 9 to 121 s each on 8 vCPUs (AMD EPYC).", "CCSD(T) of a molecule or a capped cluster in a triple-zeta basis, with MP2 in a quadruple-zeta one, in PySCF, 6 runs (2 to 12 atoms): 8 to 66 s each on 8 vCPUs (AMD EPYC).", "CCSD(T) of a molecule or a capped cluster in a triple-zeta basis, with MP2 in a quadruple-zeta one, in PySCF, 4 runs (18 atoms): 231 to 317 s each on 16 vCPUs (AMD EPYC, Intel Xeon)."]}